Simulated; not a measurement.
{"film": "Al3Ta", "face": "Al₃Ta(110)", "precursor": "TaF5", "co_reactants": ["AlH(CH3)2"], "about": "A calculated cycle of thermal atomic layer deposition (ALD), in growth on one face of the film itself, so it says nothing of nucleation on another material. Its values are calculated, and use a measurement only where they say so. The precursor and the process may never have been tried, and volatility wasn't calculated. * marks an adsorbed species, (g) a gas and (s) a solid. Formulas show which atoms are joined, and no multiple bonds.", "caveat": "In rev-vdW-DF2's tests of this slab with Cl, CO and an adatom, a finer k-mesh than the energies' moved an energy of adsorption by up to 0.01 eV (0.7%), a wider cell (where the site was the same) by 0.01 eV (0.6%), and more held layers by 0.04 eV (2.3%), where the percentages are of those energies' mean size.", "series": ["Thermal ALD from TaF5 and AlH(CH3)2, in which the film or its face changes"], "conditions": "Single TaF5 units are in equilibrium with larger molecules, which are taken to land as such units with no barrier. Single AlH(CH3)2 units are in equilibrium with larger molecules, which are taken to land as such units with no barrier.", "method": {"slab": "The slab was cut from the crystal at rev-vdW-DF2's lattice (a = 3.846, c = 8.550 Å), and is 8.1 Å thick, with its lowest 57% of atoms held and Al outermost. In rev-vdW-DF2 it had the lowest surface energy of 23 endings of 9 low-index faces that aren't polar, each in its smallest cell, at chemical potentials midway between those of the film's equilibria with its two neighbouring solids.", "dft": "Plane-wave PAW DFT in our DFT code. Each adsorbed fragment and each step was calculated alone on a slab about 11 to 14 Å wide. Learned potentials proposed poses and paths, and rev-vdW-DF2 gave the structures and the adsorbates' harmonic vibrations. r²SCAN+rVV10, optB88-vdW and RPBE are single points on those. optB88-vdW is close kin to rev-vdW-DF2, so their agreement shows little. RPBE has no dispersion, and can leave a molecule unbound on those structures, which acts as a false barrier to its landing, so its kinetics means little for bulky precursors.", "network": "The steps were listed by rule: the loss of each ligand, the scissions of small fragments, chosen transfers of H and of ligands, and the ways to volatile products. A step outside that list may be faster. A metal complex or silane that any of our cycles doses is taken only in the pose in which it lands, even where a step makes it on the face. Some have a form that is lower by 0.2 to about 2 eV, so such a step can be far too slow. No step here joins C* to C2*, which can matter. The co-reactant by itself runs on all this cycle's steps, which depend on the precursor's ligands, so its own deposit, and whether growth counts as self-limited, can differ greatly between cycles on one face.", "rates": "Harmonic transition-state theory, on the adsorbates' own modes less a saddle's lowest, with those under 50 cm⁻¹ raised to that, and ideal gases with their full entropy. There's no tunnelling, and equivalent paths count once. Diffusion and a molecule's landing in its adsorbed state are assumed to have no barrier. An atom joins or leaves a solid, with no barrier, as a bare adatom. On a flat face a lone one usually lies well above the solid, so the last ligand may leave more easily at a real step or island. A metal atom can also do so with one of the face's O, as at a kink, and in a further run with one halogen. Either can give etching, which may or may not be real. Where DFT's layers of a compound film's own elements, or of Al or Zn, gather into islands, atoms also pass straight between those and the solids, which can speed etching as well as growth, though a step's values are a lone adatom's. Other atoms first have to leave theirs.", "simulation": "Our own mean-field rate equations, with 15 sites a nm² and nothing fitted to measurements, ran from the clean face for up to 100 cycles. Residues can go on building up for thousands, so even a growth that isn't marked as still changing may later fall, or stop. By-products never return, one with a metal, Si or B but no C or H leaves no faster than its vapour pressure in that functional allows (where it isn't also a reactant, and the calculated solids and 100 Pa of O2 can make it up; RPBE's is often many powers of ten above the others', and can give false etching), and the face keeps its structure. In a cycle, residues stay on top and block the face, and a solid that their chemical potentials favour is only noted. The precursor was also run by itself, on the steps that all its cycles on this face share, and once more with its metal's carbides, nitrides, oxides and phosphides free to grow and one atomic layer of the film within reach. Any carbon of its own can also become graphite, with no barrier, in a third such run, and in no other. In those three its own O, and its N except on a nitride, are crowded as its other fragments are. No other solid has a surface of its own, so the model can miss the growth of an oxide that ends a real window. The cycles ended sooner only where they repeated exactly, or were very slow to integrate. Any others are marked as still changing if their deposit varied by over 5% plus 0.005 atoms a nm² in the last 30, unless they swing. A swing's mean can depend on the time steps. The metal and each calculated compound of the film's two elements can grow, with no barrier to nucleation or to mixing, though a bare metal atom reaches a compound only through its pure solid, and one atomic layer of the earlier film can react in each cycle, or in the whole of a reactant's run by itself. Many windows rest on that depth. Bare foreign adatoms that are under 1e-20 a site name no solid, unless the face also holds islands of them, or bare carbon chains.", "crowding": "A fragment's binding weakens as in DFT's layers of it, or of one with the same two or more atoms other than H, and steeply beyond the densest, which a small cell can make too sharp for a large ligand. Any other, and NH3, is raised by the layer's spreading pressure times its van der Waals footprint, and if it's volatile by at most its binding. Any attraction in DFT's layers is left out, unless single atoms gather into islands. A gas with a calculated vapour pressure counts as volatile above 1e-4 Pa, a sharp switch that can itself start or stop the growth. Only this cycle's own layers lend their curves, so another cycle on this face may crowd the same fragment differently. A molecule that may lie on top of the layer takes almost no room, so one that evaporates slowly can pile up past a layer. A metal complex's saddle is raised as its reactants are, and any other by the mean of its two sides. There are no hydrogen bonds between unlike species, so NH3 and H2O are hindered too much. In 5678 of our rev-vdW-DF2 calculations of a fragment or a saddle in a layer of another, made after this rule was chosen, the mean rise was 0.52 eV, and 0.80 eV by this rule, whose mean error was 0.50 eV (77% of the rises' mean size). 40% of those layers were of O, CO, Cl or F, and 75% on pure metals. A full layer can jam, since a step's products need their whole size in it, which can give a false lack of growth. Growth can be very sensitive to those sizes: making one residue 7% smaller cut one cycle's a hundredfold, and giving fragments that differ only in H their own sizes, in place of one, moved some onsets by over 200 K, in several functionals alike. The model also assumes that H crowds only H, that bare metal atoms crowd only each other, that a co-reactant's own O, N, halogen, Si, B, Al or Zn species crowd only each other (but for O beside a halide or oxide precursor), and that all the rest crowd each other. In DFT's layers those groups do crowd each other. The assumption stands in for a real layer's defects and for reactions on top of it, so the groups' amounts can add up to more than a real face holds. One further run has a single group."}, "checks_against_measurements": ["This model missed our pass mark against published processes (70% of each outcome right, and temperatures within 50 K, better than guessing their median and 75% in order). So did an earlier version, whose cases guided its changes. It ran at its own doses, on flat faces, and is fitted to no case, but wasn't built blind to any. Growth counted, self-limited or not, at any temperature that the paper tried, unless one foreign solid stayed favoured. The figures are rev-vdW-DF2's. Its new cases are too few for a pass. Of 6 processes that grew the metal, it grew it in 3, but all of those are just old cases with one more dose. In 6 that grew an oxide or a nitride, it grew no metal, but nothing else either. For 7 precursors, its temperatures of decomposition were a mean 219 K from the published ones (42% of the absolute temperature; +162 K with its sign), or 120 K (23%; +40 K) if their carbon can become graphite, against 85 K for guessing their median. Many of the published ones are only upper bounds, and one is disputed. On the old cases, which are no test of the changes, it grew the metal in 19 of the 24 that did (RPBE in 4, and rev-vdW-DF2 in 2 if every adsorbate crowds every other), and wrongly in 3 of the 11 that didn't. It was off by 78 K (16%; +58 K) in 18 lowest reported temperatures of growth, against 47 K for guessing, and by 267 K (50%; +255 K) in 8 of decomposition, or 126 K (24%; +37 K) with graphite, against 86 K. Temperatures outside 50 to 650 °C count as those ends, and without graphite 9 of the 15 precursors didn't decompose below 650 °C. Most of the processes that grew the metal burn the ligands of Ru, Rh or Ir, and none confirms the model's growth from a chloride, or of a silicide or an aluminide.", "Against the tabulated enthalpies of 26 whole reactions of 12 precursors (halides, carbonyls and RuO₄), for each molecule of precursor, the mean absolute error was 1.57 eV (47% of the mean size) in rev-vdW-DF2, 1.59 (47%) in r²SCAN+rVV10, 1.94 (57%) in optB88-vdW and 1.76 (52%) in RPBE. Every one was too far uphill in every method, so the methods' spread doesn't show this error. VASP repeated three of them in all but RPBE, and was a further 0.05 to 0.36 eV uphill (2% to 13% of the error). In rev-vdW-DF2, 93 differences between them of over 0.3 eV (5.1 on average) were 15% off, and 95% had the right sign. So rev-vdW-DF2 missed our pass mark (0.5 eV and 15%). For 3 that burn two precursors' ligands, the mean absolute error was 5.53 eV (8.9% of the mean size) in rev-vdW-DF2, 4.46 (7.1%) in r²SCAN+rVV10, 5.67 (9.1%) in optB88-vdW and 4.88 (7.8%) in RPBE. So rev-vdW-DF2 missed our pass mark (the same).", "Against 15 barriers of small molecules on Ru, Rh, Ir and NiAl, derived from measurements (three are those of functionals that match molecular beams, one of them RPBE), the mean absolute error was 0.41 eV (46% of the mean size) in rev-vdW-DF2, 0.50 (55%) in r²SCAN+rVV10, 0.35 (39%) in optB88-vdW and 0.16 (18%) in RPBE. On average rev-vdW-DF2 put the 7 from the gas 0.56 eV (77%) too low, the 5 splittings on the surface 0.29 eV (31%) too low and the 3 recombinations 0.28 eV (22%) too high. In rev-vdW-DF2, 29 differences between them of over 0.2 eV (0.87 on average) were 58% off, and 86% had the right sign. So rev-vdW-DF2 missed our pass mark (0.2 eV and 25%, with differences under 50% off and 85% right in sign). RPBE met it. Trends between faces are barely tested. No measured case had a halogen, a precursor or a large ligand, or was on Mo or a silicide.", "Against 9 binding energies of H, O and small molecules on Ru, Rh and Ir, derived from measurements, the mean absolute error was 0.33 eV (29% of the mean size) in rev-vdW-DF2, 0.49 (43%) in r²SCAN+rVV10, 0.33 (29%) in optB88-vdW and 0.29 (25%) in RPBE. In rev-vdW-DF2, all of them were too strong. RPBE's error is mostly that of NH₃ and two alkanes, which it binds too weakly or not at all. So rev-vdW-DF2 missed our pass mark (0.2 eV and 25%, with differences under 50% off and 85% right in sign). Trends between faces are barely tested. No measured case had a halogen, a precursor or a large ligand, or was on Mo or a compound."], "this_network": {"fragments": 50, "steps": {"with a saddle": 78, "with no saddle on their lowest proposed path": 3, "dropped, since a fragment of theirs falls apart by itself": 1}, "layers": 11}, "how_steps_are_given": "All are for the bare face, and count from reactants that lie apart, so crowding changes them. A rate is the constant times each reactant's coverage, and a landing's is for one site at its dose's pressure. The bonds and the prefactor are rev-vdW-DF2's, and the prefactor goes with the electronic barrier at 300 °C. The lists of fastest steps rank only scissions, chosen transfers and desorption, and not additions or most other reverse steps, which may be faster.", "cycle": {"simulation": "rev-vdW-DF2's at 125 °C", "outcome": "self-limited growth, off the film's composition, with solid TaC favoured", "its last cycle's balance for each Ta atom, to two figures, without traces but with side reactions, which an endless supply of gas can make huge": "0.97 TaF5(g) + 1.8 [AlH(CH3)2]2(g) + 1.3 AlH(CH3)2(g) → 0.048 Ta2Al(s) + 0.9 Ta(s) + 0.87 Al(CH3)3(g) + 2.7 Al(CH3)2F(g) + 1.1 Al(CH3)F2(g) + 0.16 AlH(CH3)F(g) + 2.1 H2(g) + 0.49 CH4(g)", "route": "One closed route along that cycle's net flows, for one unit of Ta. Others run beside it, so its net reaction needn't be the balance.", "net": {"reaction": "TaF5(g) + 5/2 [AlH(CH3)2]2(g) → Ta(s) + 1/2 Al(CH3)3(g) + 4 Al(CH3)2F(g) + 1/2 Al(CH3)F2(g) + 5/2 H2(g)", "electronic energy, and free energy at 200, 300 and 400 °C with each gas at 1 bar, in eV": {"rev-vdW-DF2": [-0.17, -3.27, -3.88, -4.49], "r²SCAN+rVV10": [0.3, -2.8, -3.4, -4.01], "optB88-vdW": [0.0, -3.11, -3.71, -4.32], "RPBE": [-0.15, -3.26, -3.86, -4.47]}, "agreement": "The functionals agree on the sign at 300 °C, where they differ by up to 0.48 eV, or 13% of its mean size.", "by_other_methods": {"about": "Enthalpy at 298 K, partly from measurement. The gases and the solid's free atoms are in each method, in Gaussians, with rev-vdW-DF2's vibrations. The atoms condense by their elements' measured enthalpies of sublimation (CRC Handbook, 2000), and a compound forms from its elements in rev-vdW-DF2. It has no spin–orbit coupling, whose lowering of a heavy atom would put deposition further downhill. No rate or simulation uses it. Against the tabulated enthalpies of 12 reductions of gaseous halides and oxides by H₂, the mean absolute error was 0.46 eV (20% of the mean size) in ωB97M-V, 0.55 (23%) in ωB97M(2) and 0.35 (15%) in CCSD(T). So ωB97M-V missed our pass mark (0.5 eV and 15%). On the 26 reactions by which the slabs' methods were checked, the mean absolute error was 0.72 eV (21% of the mean size) in ωB97M-V, 0.85 (25%) in ωB97M(2) and 0.32 (9.4%) in CCSD(T). On the 3 that burn ligands, the mean absolute error was 1.68 eV (2.7% of the mean size) in ωB97M-V, 1.68 (2.7%) in ωB97M(2) and 0.32 (2.1%) in CCSD(T) (on the 1 that gave a value). No scored case had Rh or Ir.", "enthalpy_at_25_°C_eV": {"CCSD(T)": -0.58, "ωB97M-V": -0.74, "ωB97M(2)": -0.37}}}, "doses": [{"dose": "TaF5", "sum": "TaF5(g) + 1/2 AlH2(CH3)* + 4 H* → 1/2 Al(CH3)F2(g) + TaF4* + 5/2 H2(g)", "steps": [{"step": "TaF5(g) → TaF5*", "rev-vdW-DF2": [-2.21, 0.0, 3.7, 3.6, 3.6], "r²SCAN+rVV10": [-2.57, 0.0, 3.5, 3.6, 3.6], "optB88-vdW": [-2.34, 0.0, 3.7, 3.6, 3.6], "RPBE": [-0.88, 0.0, 3.7, 3.6, 3.6]}, {"step": "TaF5* → TaF4* + F*", "rev-vdW-DF2": [-0.12, 0.11, 11.8, 12.0, 12.1], "r²SCAN+rVV10": [-0.01, 0.14, 11.4, 11.7, 11.9], "optB88-vdW": [-0.1, 0.12, 11.7, 11.9, 12.1], "RPBE": [-0.25, 0.07, 12.2, 12.3, 12.4], "bonds_at_the_saddle": "Ta–F 2.45 Å", "log10_prefactor": 13.0}, {"step": "AlH2(CH3)* → AlH(CH3)* + H*", "times": "1/2", "rev-vdW-DF2": [0.7, 0.7, 6.4, 7.8, 8.7], "r²SCAN+rVV10": [0.77, 0.77, 5.8, 7.2, 8.2], "optB88-vdW": [0.73, 0.73, 6.1, 7.5, 8.5], "RPBE": [0.68, 0.68, 6.7, 8.0, 8.9], "bonds_at_the_saddle": "Al–H 3.02 Å", "log10_prefactor": 13.9}, {"step": "AlH(CH3)* + F* → AlH(CH3)F*", "times": "1/2", "rev-vdW-DF2": [-0.65, 0.0, 13.0, 13.1, 13.0], "r²SCAN+rVV10": [-0.75, 0.0, 13.0, 13.0, 12.9], "optB88-vdW": [-0.68, 0.0, 13.0, 13.1, 13.1], "RPBE": [-0.6, 0.0, 12.9, 12.8, 12.8], "bonds_at_the_saddle": "Al–F 2.77 Å", "log10_prefactor": 13.1}, {"step": "AlH(CH3)F* → Al(CH3)F* + H*", "times": "1/2", "rev-vdW-DF2": [0.64, 0.64, 7.2, 8.4, 9.3], "r²SCAN+rVV10": [0.71, 0.71, 6.5, 7.8, 8.8], "optB88-vdW": [0.67, 0.67, 6.9, 8.2, 9.1], "RPBE": [0.62, 0.62, 7.5, 8.6, 9.5], "bonds_at_the_saddle": "Al–H 2.96 Å", "log10_prefactor": 14.1}, {"step": "Al(CH3)F* + F* → Al(CH3)F2*", "times": "1/2", "rev-vdW-DF2": [-0.73, 0.0, 13.0, 13.1, 13.0], "r²SCAN+rVV10": [-0.82, 0.0, 13.0, 13.1, 13.0], "optB88-vdW": [-0.76, 0.0, 13.0, 13.1, 13.1], "RPBE": [-0.67, 0.0, 12.9, 12.8, 12.8], "bonds_at_the_saddle": "Al–F 2.66 Å", "log10_prefactor": 13.1}, {"step": "Al(CH3)F2* → Al(CH3)F2(g)", "times": "1/2", "rev-vdW-DF2": [2.08, 2.08, -4.2, -0.5, 2.1], "r²SCAN+rVV10": [2.37, 2.37, -7.3, -3.1, -0.1], "optB88-vdW": [2.1, 2.1, -4.5, -0.7, 1.9], "RPBE": [1.42, 1.42, 2.8, 5.3, 7.0], "log10_prefactor": 17.8}, {"step": "TaF4* + H* → TaHF4*", "times": "5/2", "rev-vdW-DF2": [-0.3, 0.0, 12.4, 12.4, 12.4], "r²SCAN+rVV10": [-0.38, 0.0, 12.9, 12.8, 12.8], "optB88-vdW": [-0.32, 0.01, 12.3, 12.3, 12.3], "RPBE": [-0.26, 0.01, 12.3, 12.4, 12.4], "bonds_at_the_saddle": "Ta–H 2.48 Å", "log10_prefactor": 12.4}, {"step": "TaHF4* + H* → TaF4* + H2*", "times": "5/2", "rev-vdW-DF2": [0.12, 0.65, 5.7, 7.0, 7.9], "r²SCAN+rVV10": [0.22, 0.65, 5.7, 7.0, 7.9], "optB88-vdW": [0.15, 0.69, 5.3, 6.7, 7.6], "RPBE": [-0.02, 0.62, 6.1, 7.3, 8.2], "bonds_at_the_saddle": "Ta–H 1.92 Å, H–H 0.94 Å", "log10_prefactor": 12.8}, {"step": "H2* → H2(g)", "times": "5/2", "rev-vdW-DF2": [0.06, 0.06, 11.6, 11.5, 11.5], "r²SCAN+rVV10": [0.05, 0.05, 11.6, 11.5, 11.5], "optB88-vdW": [0.07, 0.07, 11.5, 11.4, 11.4], "RPBE": [-0.01, 0.0, 12.3, 12.1, 12.0], "log10_prefactor": 12.0}]}, {"dose": "AlH(CH3)2", "sum": "5/2 [AlH(CH3)2]2(g) + TaF4* → Ta(s) + 1/2 Al(CH3)3(g) + 4 Al(CH3)2F(g) + 1/2 AlH2(CH3)* + 4 H*", "steps": [{"step": "[AlH(CH3)2]2(g) → 2 AlH(CH3)2*", "times": "5/2", "rev-vdW-DF2": [-1.86, 0.0, 4.8, 4.4, 2.9], "r²SCAN+rVV10": [-2.17, 0.0, 4.9, 4.8, 4.2], "optB88-vdW": [-1.74, 0.0, 4.8, 4.5, 3.1], "RPBE": [-0.67, 0.0, 4.7, 3.0, 0.6]}, {"step": "AlH(CH3)2* → Al(CH3)2* + H*", "times": "1/2", "rev-vdW-DF2": [0.65, 0.65, 7.3, 8.5, 9.4], "r²SCAN+rVV10": [0.77, 0.77, 6.0, 7.5, 8.5], "optB88-vdW": [0.65, 0.65, 7.4, 8.6, 9.5], "RPBE": [0.62, 0.62, 7.6, 8.8, 9.6], "bonds_at_the_saddle": "Al–H 2.29 Å", "log10_prefactor": 14.3}, {"step": "AlH(CH3)2* → AlH(CH3)* + CH3*", "times": "1/2", "rev-vdW-DF2": [0.29, 8.1, 9.0, 9.6], "r²SCAN+rVV10": [0.41, 0.54, 7.7, 8.7, 9.4], "optB88-vdW": [0.27, 0.53, 7.8, 8.8, 9.4], "RPBE": [0.15, 0.49, 8.2, 9.1, 9.7], "bonds_at_the_saddle": "Al–C 3.59 Å", "log10_prefactor": 13.4}, {"step": "TaF4* → TaF3* + F*", "rev-vdW-DF2": [0.27, 0.52, 7.1, 8.1, 8.7], "r²SCAN+rVV10": [0.38, 0.6, 6.2, 7.3, 8.1], "optB88-vdW": [0.24, 0.49, 7.3, 8.3, 8.9], "RPBE": [0.22, 0.47, 7.6, 8.5, 9.1], "bonds_at_the_saddle": "Ta–F 2.75 Å", "log10_prefactor": 12.6}, {"step": "Al(CH3)2* + CH3* → Al(CH3)3*", "times": "1/2", "rev-vdW-DF2": [-0.18, 0.13, 9.7, 9.9, 10.1], "r²SCAN+rVV10": [-0.34, 0.04, 10.7, 10.8, 10.8], "optB88-vdW": [-0.12, 0.17, 9.3, 9.6, 9.9], "RPBE": [-0.01, 0.26, 8.3, 8.8, 9.2], "bonds_at_the_saddle": "Al–C 3.39 Å", "log10_prefactor": 11.1}, {"step": "Al(CH3)3* → Al(CH3)3(g)", "times": "1/2", "rev-vdW-DF2": [1.18, 1.18, 6.5, 8.5, 9.9], "r²SCAN+rVV10": [1.39, 1.39, 4.2, 6.6, 8.3], "optB88-vdW": [1.12, 1.12, 7.0, 9.0, 10.3], "RPBE": [0.26, 0.26, 13.0, 13.1, 13.1], "log10_prefactor": 18.8}, {"step": "TaF3* → TaF2* + F*", "rev-vdW-DF2": [0.27, 0.36, 9.3, 9.9, 10.4], "r²SCAN+rVV10": [0.36, 0.46, 8.3, 9.1, 9.7], "optB88-vdW": [0.3, 0.36, 9.3, 9.9, 10.4], "RPBE": [-0.01, 0.27, 10.2, 10.7, 11.1], "bonds_at_the_saddle": "Ta–F 2.82 Å", "log10_prefactor": 13.1}, {"step": "TaF2* → TaF* + F*", "note": "Its top is the highest of several saddles.", "rev-vdW-DF2": [0.22, 0.65, 5.6, 6.8, 7.7], "r²SCAN+rVV10": [0.25, 0.79, 4.1, 5.6, 6.6], "optB88-vdW": [0.19, 0.61, 6.1, 7.2, 8.0], "RPBE": [0.18, 0.77, 4.4, 5.8, 6.8], "bonds_at_the_saddle": "Ta–F 2.77 Å", "log10_prefactor": 12.5}, {"step": "TaF* → Ta* + F*", "rev-vdW-DF2": [0.64, 0.94, 2.5, 4.2, 5.5], "r²SCAN+rVV10": [0.88, 1.2, -0.3, 1.9, 3.5], "optB88-vdW": [0.62, 0.9, 2.9, 4.5, 5.7], "RPBE": [0.83, 1.13, 0.5, 2.6, 4.1], "bonds_at_the_saddle": "Ta–F 3.05 Å", "log10_prefactor": 12.5}, {"step": "AlH(CH3)2* + F* → AlH(CH3)2F*", "times": "4", "rev-vdW-DF2": [-0.22, 0.38, 9.7, 10.4, 11.0], "r²SCAN+rVV10": [-0.13, 8.4, 9.3, 10.0], "optB88-vdW": [-0.36, 0.32, 10.4, 11.0, 11.4], "RPBE": [-0.41, 0.39, 9.6, 10.3, 10.9], "bonds_at_the_saddle": "Al–F 2.51 Å", "log10_prefactor": 13.8}, {"step": "AlH(CH3)2F* → Al(CH3)2F* + H*", "times": "4", "note": "Its lowest proposed path had no saddle. Any further barrier is the height of a pose on that path over the lowest one.", "rev-vdW-DF2": [9.6, 10.0, 10.4], "r²SCAN+rVV10": [0.11, 0.11, 11.0, 11.2, 11.3], "optB88-vdW": [0.37, 0.37, 8.1, 8.8, 9.3], "RPBE": [0.46, 0.46, 7.2, 8.0, 8.6], "log10_prefactor": 12.1}, {"step": "Al(CH3)2F* → Al(CH3)2F(g)", "times": "4", "rev-vdW-DF2": [1.55, 1.55, 2.5, 5.2, 7.1], "r²SCAN+rVV10": [1.83, 1.83, -0.4, 2.8, 5.1], "optB88-vdW": [1.54, 1.54, 2.7, 5.4, 7.2], "RPBE": [0.77, 0.77, 10.9, 12.2, 13.0], "log10_prefactor": 18.9}, {"step": "AlH(CH3)* + H* → AlH2(CH3)*", "times": "1/2", "rev-vdW-DF2": [-0.7, 0.0, 13.0, 13.1, 13.1], "r²SCAN+rVV10": [-0.77, 0.0, 13.0, 13.1, 13.1], "optB88-vdW": [-0.73, 0.0, 13.0, 13.1, 13.1], "RPBE": [-0.68, 0.0, 13.0, 13.1, 13.1], "bonds_at_the_saddle": "Al–H 3.02 Å", "log10_prefactor": 13.1}, {"step": "Ta* → Ta(s)", "reaction_energy_eV": {"rev-vdW-DF2": -2.2, "r²SCAN+rVV10": -2.41, "optB88-vdW": -2.14, "RPBE": -2.03}}]}]}, "competing_reactions": {"fastest_steps_of_each_reactant_and_ligand": {"TaF5*": [{"step": "TaF5* → TaF4* + F*", "values": "as above"}, {"step": "TaF5* + Al(CH3)2* → Al(CH3)2F* + TaF4*", "rev-vdW-DF2": [-0.76, 0.04, 11.8, 11.9, 12.0], "r²SCAN+rVV10": [-0.8, 0.0, 12.6, 12.5, 12.5], "optB88-vdW": [-0.74, 0.06, 11.7, 11.8, 11.9], "RPBE": [-0.82, 0.12, 11.0, 11.2, 11.4], "bonds_at_the_saddle": "Ta–F 2.48 Å, Al–F 2.51 Å", "log10_prefactor": 12.3}, {"step": "TaF5* + AlH(CH3)2* → AlH(CH3)2F* + TaF4*", "rev-vdW-DF2": [-0.34, 0.65, 6.8, 8.0, 8.9], "r²SCAN+rVV10": [-0.14, 0.8, 5.1, 6.7, 7.7], "optB88-vdW": [-0.47, 0.56, 7.8, 8.8, 9.6], "RPBE": [-0.66, 0.68, 6.5, 7.7, 8.6], "bonds_at_the_saddle": "Ta–F 2.49 Å, Al–F 2.34 Å", "log10_prefactor": 13.7}, {"step": "TaF5* → TaF5(g)", "rev-vdW-DF2": [2.21, 2.21, -4.7, -0.7, 2.0], "r²SCAN+rVV10": [2.57, 2.57, -8.5, -3.9, -0.7], "optB88-vdW": [2.34, 2.34, -6.1, -1.9, 1.0], "RPBE": [0.88, 0.88, 9.5, 11.0, 12.0], "log10_prefactor": 18.7}], "AlH(CH3)2*": [{"step": "AlH(CH3)2* → AlH(CH3)* + CH3*", "values": "as above"}, {"step": "AlH(CH3)2* → Al(CH3)2* + H*", "values": "as above"}, {"step": "TaF5* + AlH(CH3)2* → AlH(CH3)2F* + TaF4*", "values": "as above"}, {"step": "AlH(CH3)2* → AlH(CH3)2(g)", "rev-vdW-DF2": [1.7, 1.7, 1.0, 4.0, 6.0], "r²SCAN+rVV10": [1.96, 1.96, -1.7, 1.8, 4.2], "optB88-vdW": [1.65, 1.65, 1.5, 4.4, 6.4], "RPBE": [1.01, 1.01, 8.3, 10.0, 11.2], "log10_prefactor": 18.9}], "CH3*": [{"step": "CH3* → CH2* + H*", "rev-vdW-DF2": [0.58, 1.52, -2.6, 0.0, 1.8], "r²SCAN+rVV10": [0.62, 1.48, -2.1, 0.3, 2.1], "optB88-vdW": [0.56, 1.65, -4.0, -1.2, 0.8], "RPBE": [0.72, 1.81, -5.6, -2.6, -0.4], "bonds_at_the_saddle": "C–H 1.67 Å", "log10_prefactor": 13.3}, {"step": "CH3* → CH3(g)", "rev-vdW-DF2": [2.13, 2.13, -6.2, -2.5, 0.1], "r²SCAN+rVV10": [1.94, 1.94, -4.2, -0.8, 1.5], "optB88-vdW": [2.14, 2.14, -6.3, -2.6, 0.0], "RPBE": [1.8, 1.8, -2.7, 0.4, 2.6], "log10_prefactor": 16.2}]}, "the_precursor_alone": {"gases_given_off_less_taken_up_per_nm2": {"AlF(g)": 6.5, "TaF5(g)": -5.6, "AlF3(g)": 0.56, "TaF4(g)": 0.38}, "left_on_each_nm2": {"F*": 5.9, "AlF3*": 4.1}, "one_of_its_routes": "TaF5(g) → Ta(s) + 5 F*", "steps": [{"step": "TaF5(g) → TaF5*", "values": "as above"}, {"step": "TaF5* → TaF4* + F*", "values": "as above"}, {"step": "TaF4* → TaF3* + F*", "values": "as above"}, {"step": "TaF3* → TaF2* + F*", "values": "as above"}, {"step": "TaF2* → TaF* + F*", "values": "as above"}, {"step": "TaF* → Ta* + F*", "values": "as above"}, {"step": "Ta* → Ta(s)", "values": "as above"}]}, "by_thermodynamics": {"about": "Each reactant's most favourable overall reaction by itself or with the film, whatever its rate, among the calculated solids and this network's gases, by rev-vdW-DF2's free energy at 300 °C.", "TaF5": {"reaction": "13/15 Al3Ta(s) + TaF5(g) → 14/15 Ta2Al(s) + 5/3 AlF3(s)", "electronic energy, and free energy at 200, 300 and 400 °C with each gas at 1 bar, in eV": {"rev-vdW-DF2": [-5.19, -3.97, -3.73, -3.49], "r²SCAN+rVV10": [-5.95, -4.73, -4.49, -4.26], "optB88-vdW": [-5.68, -4.45, -4.22, -3.98], "RPBE": [-3.37, -2.15, -1.91, -1.67]}, "agreement": "The functionals agree on the sign at 300 °C, where they differ by up to 2.58 eV, or 72% of its mean size."}, "AlH(CH3)2": {"reaction": "5/13 Al3Ta(s) + AlH(CH3)2(g) → 7/13 Al4C3(s) + 5/13 TaC(s) + 7/2 H2(g)", "electronic energy, and free energy at 200, 300 and 400 °C with each gas at 1 bar, in eV": {"rev-vdW-DF2": [-1.95, -2.14, -2.34], "r²SCAN+rVV10": [-0.48, -1.92, -2.11, -2.31], "optB88-vdW": [-0.63, -2.07, -2.26, -2.46], "RPBE": [0.49, -0.95, -1.15, -1.34]}}}, "decomposition_in_the_gas": {"method": "Single points in Gaussian bases in our DFT code, on PBE0-D3(BJ) structures, for the single steps that a search with the learned potential OrbMol-v2 found likeliest. Saddles have transition-state theory's rates, and bonds that break without one a ceiling, from rejoining at every collision. Surfaces, chains and routes of several steps aren't counted, and can be far faster. Against 5 measured rates of silanes' and aluminium alkyls' eliminations at high pressure, the rates were off by a mean factor of 18.1 in ωB97M-V, 19.8 in PBE0-D3(BJ) and 86.0 in r²SCAN-D4. So ωB97M-V missed our pass mark (tenfold, with differences under 50% off and 85% right in sign). No transition metal's rate was checked, nor the slowing at low pressure. These rates aren't in the simulation.", "TaF5": {"fastest_at_400_°C": "TaF5 → TaF4 + F", "doubts": ["Some of these results are doubtful; see the notes after them."], "log10 of a ceiling on the calculated channels' forward rate per second at 200, 300 and 400 °C": {"ωB97M-V": [-45.5, -34.5, -26.7], "PBE0-D3(BJ)": [-44.6, -33.7, -26.1], "r²SCAN-D4": [-46.8, -35.5, -27.6], "ωB97M(2)": [-45.9, -34.7, -26.9], "CCSD(T)": [-46.9, -35.4, -27.5]}, "notes_on_the_results": {"doubts": ["The splitting of Ta2F10 or Ta3F15 isn't counted as decomposition. The total lacks their reactions with each other, and the oligomers' own channels."]}}, "AlH(CH3)2": {"fastest_at_400_°C": "AlH(CH3)2 → AlH(CH3) + CH3", "doubts": ["Some of these results are doubtful; see the notes after them."], "log10 of a ceiling on the calculated channels' forward rate per second at 200, 300 and 400 °C": {"ωB97M-V": [-20.9, -14.0, -9.5], "PBE0-D3(BJ)": [-19.9, -12.5, -7.8], "r²SCAN-D4": [-18.8, -11.5, -6.9], "ωB97M(2)": [-21.1, -13.9, -9.3], "CCSD(T)": [-20.2, -13.2, -8.7]}, "notes_on_the_results": {"doubts": ["The splitting of Al2H2(CH3)4 or Al3H3(CH3)6 isn't counted as decomposition. The total lacks their reactions with each other, and the oligomers' own channels."]}}}}, "simulated_growth": {"about": "Simulated every 25 °C. Growth is the metal's atoms a nm² in the last cycle, and counts from 0.15. It's unlimited, as in chemical vapour deposition, if it's over 30 or if a dose of the precursor by itself still deposits over a quarter as much after 200 to 1,900 s of it, on the shared steps, which lack any traps or routes that this cycle's add. That deposit may then still be changing, by tenfold or more. What one reactant deposits otherwise is named at about that share, and etching is a net loss of the metal. Such rates assume an endless supply of gas. Self-limited growth needn't be saturated, since the cycle may clear the residues that stop a reactant by itself. A window is where growth is self-limited, the metal's share of the deposit is within 9 at.% of the film's, the precursor doesn't go on depositing with its residues, and no foreign solid is named. One is named only if it's favoured at the end of every dose (in unlimited growth, of the precursor's), among the elements and the incomplete set of compounds, nearly all binary, that were calculated. The face also has to hold over one atom a nm² of each of its foreign elements, even if only in whole ligands, so a solid may be favoured within a window too. Of several, the one that gains most for each of its atoms is named, though another may be more stable. Where the cycles swing, and no solid passes that test in all of them, one that passes it in over half of them is named. The precursor's part of a deposit is its metal, and that co-reactant's is all the rest. A rise from one length to the next is steep if each usual dose's length adds over 0.15 atoms a nm², and over a quarter of the usual growth. Growth doesn't count as self-limited where that part passes 45 atoms a nm² (80 for the precursor on a metal, with a co-reactant of Si or B, or with one of Al or Zn where the precursor alone deposits under 0.15) with or after a steep rise, even if it then levels off. Where the hundredfold dose gave under 45, but over 13.5 and over 22.5 times the usual growth, a dose 1,000 times as long was run too, which counts only if its own rise is steep. All those runs start from the clean face, which a longer dose can poison sooner, so a rise can be missed. All four functionals put every checked deposition from a halide, a carbonyl or RuO4 too far uphill, by about half of its enthalpy's mean size, so a lack of growth, or etching, may be false even where they agree.", "doubt": "AlF or AlF3 or TaF4 leaves as fast as its vapour pressure in the model allows at 275 to 475 °C in rev-vdW-DF2; 300 and 425 to 625 °C in r²SCAN+rVV10; 275 to 375 and 425 to 525 °C in optB88-vdW; 175 to 200 °C in RPBE. That rate is an upper bound, and the pressure can be several powers of ten off, so any etching, onset or end of growth there is unsure.", "rev-vdW-DF2": {"outcomes": {"50 °C": "no growth of Al3Ta, with solid AlF3 favoured", "75 to 100 °C": "self-limited growth, off the film's composition, with solid Ta2H (which is unstable to its elements at 300 °C, and so stands for an impure film) favoured", "125 to 150 °C": "self-limited growth, off the film's composition, with solid TaC favoured", "175 °C": "growth, off the film's composition, with solid TaC favoured; the deposit rises steeply with a longer dose of AlH(CH3)2, to several layers", "200 °C": "growth, off the film's composition; a dose converts or removes nearly all of the main solid within reach, so the amounts may depend on that assumed depth; the co-reactant by itself, from the clean face, goes on depositing its own metal", "225 °C": "growth; the co-reactant by itself, from the clean face, goes on depositing its own metal", "250 °C": "growth, off the film's composition; a dose converts or removes nearly all of the main solid within reach, so the amounts may depend on that assumed depth; the co-reactant by itself, from the clean face, goes on depositing its own metal", "275 to 325 °C": "the cycles deposit an excess of the co-reactant's metal, off the film's composition; the co-reactant by itself, from the clean face, goes on depositing its own metal", "350 to 650 °C": "the cycles deposit an excess of the co-reactant's metal, off the film's composition; a dose converts or removes nearly all of the main solid within reach, so the amounts may depend on that assumed depth; the co-reactant by itself, from the clean face, goes on depositing its own metal"}, "°C": [150, 200, 250, 300, 350], "Ta in a cycle": [3.8, 4.9, 6.1, 6.4, 4.8, 5.3, 9.3], "Ta from the precursor alone": [0, 0, 0.012, 0.023, 0.017, 0, 0], "atoms from AlH(CH3)2 alone, in one dose after a long exposure of the clean face": [0], "atoms a nm² in a cycle with longer doses of AlH(CH3)2": {"175 °C": {"times as long": [1, 10], "Ta": [4.8, 7.2, 9.7], "Al": [2.8, 15, 75]}}, "at_50_°C_where_the_cycles_give_no_growth": {"left_on_each_nm2": {"AlH2(CH3)*": 8.7, "H*": 2.9, "TaF4*": 1.8, "TaF2*": 0.9}, "most_limiting_step": "TaF* → Ta* + F*, in the dose and purge of AlH(CH3)2. Its barrier on the bare face is 0.94 eV. Made ten times faster both ways, it raises the growth a few cycles later from 0.075 to 0.15, the most of 19 tried that pile up no residue. Over the last 20 of 200 more cycles the mean growth is 0.15 with that haste, and 0.075 without. It makes a bare adatom, which real growth may not need."}}, "r²SCAN+rVV10": {"outcomes": {"50 to 100 °C": "no growth of Al3Ta, with solid AlF3 favoured", "125 °C": "self-limited growth, off the film's composition, with solid Ta2H (which is unstable to its elements at 300 °C, and so stands for an impure film) favoured", "150 to 200 °C": "self-limited growth, off the film's composition, with solid TaC favoured", "225 °C": "growth, off the film's composition, with solid TaC favoured; the co-reactant by itself, from the clean face, goes on depositing its own metal", "250 to 275 °C": "growth; the co-reactant by itself, from the clean face, goes on depositing its own metal", "300 to 475 °C": "the cycles deposit an excess of the co-reactant's metal, off the film's composition; the co-reactant by itself, from the clean face, goes on depositing its own metal", "500 to 650 °C": "the cycles deposit an excess of the co-reactant's metal, off the film's composition; a dose converts or removes nearly all of the main solid within reach, so the amounts may depend on that assumed depth; the co-reactant by itself, from the clean face, goes on depositing its own metal"}, "°C": [150, 200, 250, 300, 350], "Ta in a cycle": [0.019, 1.2, 4.7, 5.6, 5.7, 5.3, 4.0], "Ta from the precursor alone": [0, 0.0092, 0, 0, 0, 0, 0], "atoms from AlH(CH3)2 alone, in one dose after a long exposure of the clean face": [0, 0, 0.33, 9.9, 120, 920, 5700], "atoms a nm² in a cycle with longer doses of AlH(CH3)2": {"200 °C": {"times as long": [1, 10], "Ta": [4.7, 5.1, 7.7], "Al": [2.4, 5.3, 38]}}, "at_100_°C_where_the_cycles_give_no_growth": {"left_on_each_nm2": {"AlH2(CH3)*": 8.7, "TaF*": 4.6, "H*": 0.82, "TaF2*": 0.33}, "most_limiting_step": "TaF* → Ta* + F*, in the dose and purge of AlH(CH3)2. Its barrier on the bare face is 1.20 eV. Made ten times faster both ways, it raises the growth a few cycles later from 0.019 to 0.14, the most of 16 tried that pile up no residue. Over the last 20 of 200 more cycles the mean growth is 0.14 with that haste, and 0.019 without. It makes a bare adatom, which real growth may not need."}}, "optB88-vdW": {"outcomes": {"50 °C": "no growth of Al3Ta, with solid AlF3 favoured", "75 to 100 °C": "self-limited growth, off the film's composition, with solid AlF3 favoured", "125 °C": "self-limited growth, off the film's composition, with solid Ta2H (which is unstable to its elements at 300 °C, and so stands for an impure film) favoured", "150 to 200 °C": "self-limited growth, off the film's composition, with solid TaC favoured", "250 to 275 °C": "growth; the co-reactant by itself, from the clean face, goes on depositing its own metal", "300 to 650 °C": "the cycles deposit an excess of the co-reactant's metal, off the film's composition; a dose converts or removes nearly all of the main solid within reach, so the amounts may depend on that assumed depth; the co-reactant by itself, from the clean face, goes on depositing its own metal"}, "°C": [150, 200, 250, 300, 350], "Ta in a cycle": [4.1, 5.3, 5.5, 7.1, 5.3, 6.9, 10], "Ta from the precursor alone": [0, 0, 0.017, 0.027, 0, 0, 0], "atoms from AlH(CH3)2 alone, in one dose after a long exposure of the clean face": [0, 0, 0.27, 6.2, 54, 500, 4000], "atoms a nm² in a cycle with longer doses of AlH(CH3)2": {"225 °C": {"times as long": [1, 10], "Ta": [7.0, 8.8, 10], "Al": [21, 27, 110]}}, "at_50_°C_where_the_cycles_give_no_growth": {"left_on_each_nm2": {"AlH2(CH3)*": 8.6, "H*": 4.5, "TaF4*": 1.6, "TaHF4*": 1.1}, "most_limiting_step": "TaF* → Ta* + F*, in the dose and purge of AlH(CH3)2. Its barrier on the bare face is 0.90 eV. Made ten times faster both ways, it raises the growth a few cycles later from 0.12 to 0.25, the most of 22 tried that pile up no residue. Over the last 20 of 200 more cycles the mean growth is 0.24 with that haste, and 0.12 without. It makes a bare adatom, which real growth may not need."}}, "RPBE": {"outcomes": {"50 to 75 °C": "no growth of Al3Ta", "100 to 150 °C": "self-limited growth, off the film's composition", "175 °C": "growth, off the film's composition; a dose converts or removes nearly all of the main solid within reach, so the amounts may depend on that assumed depth; the co-reactant by itself, from the clean face, goes on depositing its own metal", "200 to 225 °C": "growth; a dose converts or removes nearly all of the main solid within reach, so the amounts may depend on that assumed depth; the co-reactant by itself, from the clean face, goes on depositing its own metal", "250 °C": "growth; a dose converts or removes nearly all of the main solid within reach, so the amounts may depend on that assumed depth; the deposit rises steeply with a longer dose of AlH(CH3)2, to several layers", "275 to 350 °C": "growth; a dose converts or removes nearly all of the main solid within reach, so the amounts may depend on that assumed depth; the co-reactant by itself, from the clean face, goes on depositing its own metal", "375 to 650 °C": "the cycles deposit an excess of the co-reactant's metal, off the film's composition; a dose converts or removes nearly all of the main solid within reach, so the amounts may depend on that assumed depth; the co-reactant by itself, from the clean face, goes on depositing its own metal"}, "°C": [150, 200, 250, 300, 350], "Ta in a cycle": [0.22, 1.9, 15, 17, 17], "Ta from the precursor alone": [0.019, 0, 0, 0, 0, 0, 0], "atoms from AlH(CH3)2 alone, in one dose after a long exposure of the clean face": [0, 0.12, 1.9, 2.5, 8.4, 40, 260], "atoms a nm² in a cycle with longer doses of AlH(CH3)2": {"250 °C": {"times as long": [1, 10], "Ta": [16, 18], "Al": [57, 220]}}, "at_75_°C_where_the_cycles_give_no_growth": {"left_on_each_nm2": {"AlH2(CH3)*": 8.5, "H*": 7.1, "TaF*": 5.0, "AlH3*": 0.053}, "most_limiting_step": "TaF* → Ta* + F*, in the dose and purge of AlH(CH3)2. Its barrier on the bare face is 1.13 eV. Made ten times faster both ways, it raises the growth a few cycles later from 0.019 to 0.18, the most of 20 tried that pile up no residue. Over the last 20 of 200 more cycles the mean growth is 0.17 with that haste, and 0.019 without. It makes a bare adatom, which real growth may not need."}}, "rev-vdW-DF2, if every adsorbate crowds every other": {"50 °C": "no growth of Al3Ta, with solid AlF3 favoured", "75 °C": "no growth of Al3Ta", "100 to 125 °C": "self-limited growth, off the film's composition, with solid Ta2H (which is unstable to its elements at 300 °C, and so stands for an impure film) favoured", "150 °C": "self-limited growth, off the film's composition, with solid TaC favoured", "175 to 200 °C": "self-limited growth, off the film's composition", "225 °C": "growth, off the film's composition; the co-reactant by itself, from the clean face, goes on depositing its own metal", "250 to 300 °C": "growth; the co-reactant by itself, from the clean face, goes on depositing its own metal", "325 °C": "growth, off the film's composition; the co-reactant by itself, from the clean face, goes on depositing its own metal", "350 °C": "the cycles deposit an excess of the co-reactant's metal, off the film's composition; the co-reactant by itself, from the clean face, goes on depositing its own metal", "375 to 650 °C": "the cycles deposit an excess of the co-reactant's metal, off the film's composition; a dose converts or removes nearly all of the main solid within reach, so the amounts may depend on that assumed depth; the co-reactant by itself, from the clean face, goes on depositing its own metal"}, "rev-vdW-DF2, if a metal atom can join or leave the film with one halogen, as at a kink": {"50 °C": "self-limited growth, off the film's composition, with solid AlF3 favoured", "75 to 100 °C": "self-limited growth, off the film's composition, with solid Ta2H (which is unstable to its elements at 300 °C, and so stands for an impure film) favoured", "125 to 150 °C": "self-limited growth, off the film's composition, with solid TaC favoured", "175 °C": "growth, off the film's composition; a dose converts or removes nearly all of the main solid within reach, so the amounts may depend on that assumed depth; the deposit rises steeply with a longer dose of AlH(CH3)2, to several layers", "200 °C": "growth, off the film's composition; a dose converts or removes nearly all of the main solid within reach, so the amounts may depend on that assumed depth; the co-reactant by itself, from the clean face, goes on depositing its own metal", "225 °C": "growth; the co-reactant by itself, from the clean face, goes on depositing its own metal", "250 °C": "growth, off the film's composition; a dose converts or removes nearly all of the main solid within reach, so the amounts may depend on that assumed depth; the co-reactant by itself, from the clean face, goes on depositing its own metal", "275 °C": "growth, off the film's composition, with solid AlF3 favoured; the co-reactant by itself, from the clean face, goes on depositing its own metal", "300 °C": "the cycles deposit an excess of the co-reactant's metal, off the film's composition, with solid AlF3 favoured; the co-reactant by itself, from the clean face, goes on depositing its own metal", "325 to 650 °C": "the cycles deposit an excess of the co-reactant's metal, off the film's composition; a dose converts or removes nearly all of the main solid within reach, so the amounts may depend on that assumed depth; the co-reactant by itself, from the clean face, goes on depositing its own metal"}}, "one_simulated_cycle": {"about": "Cycle 51 of rev-vdW-DF2's simulation at 125 °C, on each nm². Only the largest amounts are given.", "doses": [{"dose": "TaF5", "gases_given_off_less_taken_up": {"H2(g)": 9.9, "TaF5(g)": -5.1, "Al(CH3)F2(g)": 2.5, "Al(CH3)2F(g)": 0.98, "CH4(g)": 0.43, "[TaF5]2(g)": -0.064, "AlH(CH3)2(g)": 0.054}, "left_after_its_purge": {"Al(CH3)F2*": 3.7, "TaF4*": 2.9, "AlF3*": 0.28, "H*": 0.25, "TaF3*": 0.097, "F*": 0.058}, "change_in_solids": {"Ta(s)": 2.2}}, {"dose": "AlH(CH3)2", "gases_given_off_less_taken_up": {"Al(CH3)2F(g)": 13, "[AlH(CH3)2]2(g)": -9.3, "AlH(CH3)2(g)": -6.9, "Al(CH3)3(g)": 4.6, "Al(CH3)F2(g)": 3.2, "CH4(g)": 2.1, "H2(g)": 1.1}, "left_after_its_purge": {"AlH2(CH3)*": 7.6, "H*": 5.5, "CH3*": 1.2}, "change_in_solids": {"Ta(s)": 2.6, "Ta2Al(s)": 0.24}}]}, "simulated_window_up_to_400_°C": {"rev-vdW-DF2": "none", "r²SCAN+rVV10": "none", "RPBE": "none", "rev-vdW-DF2, if every adsorbate crowds every other": "none", "rev-vdW-DF2, if a metal atom can join or leave the film with one halogen, as at a kink": "none", "self-limited growth, without the window's other conditions": {"rev-vdW-DF2": "75 to 150 °C", "r²SCAN+rVV10": "125 to 200 °C", "RPBE": "100 to 150 °C"}}}